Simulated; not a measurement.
{"guest": "Ru", "face": "γ-TiAl(110)", "about": "Ru in place of Al, from the face inwards. That bears on whether it gathers at the face of a growing film of TiAl, or is buried in it. The face was cut from the crystal with a = 2.81, c = 4.06 Å, with Al outermost. Its indices are those of the usual four-atom cell, whose a is √2 times that one. In r²SCAN+rVV10 a thinner clean slab has a lower magnetic state, which isn't used.", "method": "Plane-wave PAW DFT in VASP 6.6.1, with its usual datasets at 450 eV. rev-vdW-DF2 made the structures, from the proposals of the learned potential PET-MAD. RPBE, BEEF-vdW and r²SCAN+rVV10 are single points on those, with all lengths scaled to each one's own lattice. The face is an ideal one, in a small cell with no other defect, and energies are electronic unless they say otherwise. The slab is Al30Ti24, 11.2 Å thick with its lowest 18 atoms held, in a cell of 0.68 nm² by 24.7 Å. Its k-mesh is 3×3 for structures and 4×4 shifted for energies, which are extrapolated from a Gaussian smearing of 0.2 eV, and have a dipole correction. The slab's runs have no spin, and each state was tested for a magnet from one start in rev-vdW-DF2. Against rev-vdW-DF2's, lengths are +1.2% in RPBE, +0.4% in BEEF-vdW, +0.0% in r²SCAN+rVV10. The guest is counted from solid Ru, and the atom that it replaces from solid Al, which needn't be in equilibrium with this compound.", "search": "One Al atom was replaced in each of 3 of its planes. At each site, PET-MAD relaxed 32 starts up to 1.5 Å off the site, and DFT the lowest one or two that stayed within 2.4 Å of it and left the other atoms on theirs. Any structure in which whole planes of the film had slid was set aside, even if lower, since these values are for the unfaulted film. The guest may be lower between the atoms, on top of the face, or where a neighbour has filled the site, none of which is sought here, and nor is any barrier.", "known_errors": ["Our check against measurements, mostly quoted ones, had only lone atoms in pure metals, with no halogen and only two on a lattice site. It added the interstitials' zero-point energies. For the deepest H's energy against the enthalpy of solution in the bulk, in 14 cases (H), rev-vdW-DF2 was off by a mean 0.11 eV (24% of their mean size), and by 21% in the changes between them, which met our mark. The first figure is 42% in RPBE, 52% in BEEF-vdW and 23% in r²SCAN+rVV10. For the face's state against the deepest, beside the enthalpy of segregation, in 15 cases (C, S, Si and H), rev-vdW-DF2 was off by a mean 0.29 eV (23% of their mean size), and by 56% in the changes between them, which missed our mark. The first figure is 25% in RPBE, 25% in BEEF-vdW and 30% in r²SCAN+rVV10. Those on a lattice site were off by 0.70 eV (50%) and 0.75 eV (79%), against measurements that we had marked beforehand as weak.", "In random samples, the differences between a case's states and tops moved by a mean 0.01 eV (1% of their mean size) and at most 0.10 eV, in 174 cases, with two more k-points each way in rev-vdW-DF2. Lone atoms' formation energies then moved by a mean 0.01 eV (1% of their mean size) and at most 0.14 eV, in 171 cases. The Bader charges' grid wasn't tested.", "Our DFT code, a second code with its own datasets, differed on the energies between states and tops by a mean 0.02 eV (1% of their mean size) and at most 0.14 eV, in 122 cases, and in r²SCAN+rVV10 by a mean 0.02 eV (1% of their mean size) and at most 0.15 eV, in 122 cases. It didn't repeat the formation energies.", "On lattice sites, a larger slab moved those differences in rev-vdW-DF2 by a mean 0.11 eV (13% of their mean size) and at most 0.53 eV, in 18 cases, and the formation energies by a mean 0.09 eV (5% of their mean size) and at most 0.59 eV, in 20 cases.", "Between the atoms, a larger slab moved those differences in rev-vdW-DF2 by a mean 0.08 eV (4% of their mean size) and at most 0.37 eV, in 9 cases, and the formation energies by a mean 0.05 eV (4% of their mean size) and at most 0.20 eV, in 9 cases.", "With three times the starts, on the same potential, 1 of 119 states and 1 of 15 tops were new or over 0.05 eV lower."], "sites": [{"site_under_the_outermost_atoms_Å": 0.0, "the_guest_lies": "in the site", "formation_energy_eV": {"rev-vdW-DF2": 0.35, "RPBE": 0.17, "BEEF-vdW": 0.17, "r²SCAN+rVV10": 0.36, "range": "0.19 eV, 72% of their mean size", "signs": "agree"}, "energy_over_that_at_5.5_Å_eV": {"rev-vdW-DF2": 0.53, "RPBE": 0.36, "BEEF-vdW": 0.35, "r²SCAN+rVV10": 0.48, "range": "0.18 eV, 42% of their mean size", "signs": "agree"}, "in_rev-vdW-DF2": {"move_off_the_site_Å": 0.25, "height_over_the_clean_face's_outermost_atoms_Å": -0.25, "nearest_neighbours_Å": {"Al": [2.51, 2.78, 2.78], "Ti": [2.58, 2.58, 2.62, 2.62]}, "bader_charge_e": -1.71, "largest_move_of_a_film_atom_Å": 0.11, "it_and_its_neighbours_Å": "Ru 0.00 0.00 -0.25; Al 0.00 0.00 -2.76; Ti 2.28 -0.64 -1.27; Ti -2.28 0.64 -1.27; Ti 1.42 1.94 -1.28; Ti -1.43 -1.94 -1.28; Al -0.89 2.62 0.02; Al 0.89 -2.62 0.02"}}, {"site_under_the_outermost_atoms_Å": 2.7, "the_guest_lies": "in the site", "formation_energy_eV": {"rev-vdW-DF2": -0.16, "RPBE": -0.19, "BEEF-vdW": -0.17, "r²SCAN+rVV10": -0.13, "range": "0.06 eV, 37% of their mean size", "signs": "agree"}, "energy_over_that_at_5.5_Å_eV": {"rev-vdW-DF2": 0.02, "RPBE": 0.0, "BEEF-vdW": 0.0, "r²SCAN+rVV10": -0.01, "range": "0.03 eV, of values near zero", "signs": "too near zero to tell"}, "in_rev-vdW-DF2": {"move_off_the_site_Å": 0.05, "height_over_the_clean_face's_outermost_atoms_Å": -2.78, "nearest_neighbours_Å": {"Al": [2.74, 2.75, 2.75, 2.77], "Ti": [2.77, 2.78, 2.78, 2.79, 2.81, 2.82, 2.83, 2.83]}, "bader_charge_e": -2.22, "largest_move_of_a_film_atom_Å": 0.07, "it_and_its_neighbours_Å": "Ru 0.00 0.00 -2.78; Al -0.01 0.00 -5.52; Al -0.90 2.60 -2.74; Al 0.89 -2.61 -2.74; Al -0.01 0.00 -0.01; Ti 2.32 -0.67 -4.14; Ti 1.42 1.96 -4.14; Ti -2.33 0.66 -4.14; Ti -1.44 -1.96 -4.14; Ti 2.32 -0.66 -1.34; Ti -2.34 0.65 -1.34; Ti 1.43 1.96 -1.34; Ti -1.44 -1.96 -1.34"}}, {"site_under_the_outermost_atoms_Å": 5.5, "the_guest_lies": "in the site", "formation_energy_eV": {"rev-vdW-DF2": -0.18, "RPBE": -0.2, "BEEF-vdW": -0.18, "r²SCAN+rVV10": -0.12, "range": "0.08 eV, 47% of their mean size", "signs": "agree"}, "in_rev-vdW-DF2": {"move_off_the_site_Å": 0.02, "height_over_the_clean_face's_outermost_atoms_Å": -5.56, "nearest_neighbours_Å": {"Al": [2.76, 2.76, 2.76, 2.79], "Ti": [2.77, 2.78, 2.78, 2.78, 2.78, 2.78, 2.79, 2.79]}, "bader_charge_e": -2.22, "largest_move_of_a_film_atom_Å": 0.06, "it_and_its_neighbours_Å": "Ru 0.00 0.00 -5.56; Al 0.00 0.00 -2.80; Al -0.90 2.61 -5.55; Al 0.90 -2.61 -5.55; Ti -2.32 0.66 -6.92; Ti -2.33 0.67 -4.20; Ti 2.33 -0.66 -6.92; Ti 2.33 -0.66 -4.19; Ti -1.43 -1.96 -6.92; Ti -1.43 -1.96 -4.19; Ti 1.43 1.96 -6.92; Al 0.00 0.00 -8.35; Ti 1.43 1.97 -4.19"}}], "run_times": ["rev-vdW-DF2 single points on a crystal at several volumes in VASP, 3 runs (1 to 2 atoms): 267 to 370 s each on 16 vCPUs (AMD EPYC, Intel Xeon).", "RPBE single points on a crystal at several volumes in VASP, 3 runs (1 to 2 atoms): 19 to 45 s each on 16 vCPUs (AMD EPYC).", "BEEF-vdW single points on a crystal at several volumes in VASP, 3 runs (1 to 2 atoms): 256 to 384 s each on 16 vCPUs (AMD EPYC, Intel Xeon).", "r²SCAN+rVV10 single points on a crystal at several volumes in VASP, 3 runs (1 to 2 atoms): 100 to 143 s each on 16 vCPUs (AMD EPYC).", "a search with the learned potential PET-MAD, 4 runs (54 atoms): 41 to 68 s each on 16 vCPUs (AMD EPYC).", "rev-vdW-DF2 relaxation of a slab in VASP, with the learned potential PET-MAD choosing the steps, 5 runs (54 atoms): 562 to 1,132 s each on 16 vCPUs (AMD EPYC, Intel Xeon).", "rev-vdW-DF2 single point on a slab in VASP, with Bader's charges by critic2, 4 runs (54 atoms): 411 to 695 s each on 16 vCPUs (AMD EPYC).", "RPBE, BEEF-vdW and r²SCAN+rVV10 single points on a slab in VASP, 4 runs (54 atoms): 2,043 to 3,968 s each on 16 vCPUs (AMD EPYC).", "rev-vdW-DF2 test for spin in VASP, 4 runs (54 atoms): 1,298 to 1,870 s each on 16 vCPUs (AMD EPYC, Intel Xeon)."]}